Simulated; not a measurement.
{"formula": "Na3GaF6", "space_group": "P2_1/c", "property": "relaxed structure and formation energy", "method": {"name": "r²SCAN", "program": "dft", "known_error": "On oxides and halides in our tests, it missed measured formation enthalpies by 0.07 eV per atom and volumes by 1% on average. Its competing phases and elements may have used any of our builds. Put on one zero, their energies agreed within 0.13 meV per atom in nine of ten, but about one magnetic run in fifty ended in another state."}, "notes": ["A learned potential took the relaxation's first steps, and DFT finished it. No distortion of lower symmetry was looked for, except any that an order of spins or orbitals brings, so the crystal may be unstable against one.", "The hull is built from a list of measured and predicted phases of these elements, in the same method. Most of those were relaxed by a learned potential and then loosely by DFT, which in a few left the potential's cell as it was.", "A label such as Na1 counts that element's sites, in the structure's order.", "The formation energy is relative to bcc Na, α-Ga and F₂ molecules.", "The gap of a halide in r²SCAN is typically 25 to 35% too narrow, by our tests."], "structure": {"cell": {"a": 5.418, "b": 5.68, "c": 9.478, "beta": 124.32}, "sites": [["Na", "2a", 0, 0, 0], ["Na", "4e", 0.2255, 0.0613, 0.7449], ["Ga", "2d", 0.5, 0, 0.5], ["F", "4e", 0.1636, 0.1774, 0.4479], ["F", "4e", 0.2608, 0.7232, 0.4281], ["F", "4e", 0.3928, 0.0547, 0.2745]], "relaxed_in": "r²SCAN", "before_relaxation": {"source": "a calculated one from the Open Quantum Materials Database", "space_group": "P2_1/c", "cell": {"a": 5.304, "b": 5.588, "c": 9.217, "beta": 124.18}, "sites": [["Na", "2a", 0, 0, 0], ["Na", "4e", 0.2243, 0.069, 0.746], ["Ga", "2d", 0.5, 0, 0.5], ["F", "4e", 0.1512, 0.1769, 0.4434], ["F", "4e", 0.2627, 0.7146, 0.428], ["F", "4e", 0.3953, 0.054, 0.2688]]}}, "values": {"formation_energy_eV_per_atom": -3.024, "energy_above_hull_meV_per_atom": 0, "cohesive_energy_eV_per_atom": 4.16, "band_gap_eV": 7.16, "gap_is_direct": false, "least_direct_gap_eV": 7.21, "density_g_per_cm3": 3.48, "volume_Å3_per_atom": 12.04, "magnetic_order": "none", "dimensions_of_bonding": 3, "is_polar": false, "nearest_neighbours_Å": {"Ga–F": 1.89, "Na–F": 2.21}, "neighbours": {"Na1": "6 F (2 at 2.21 and 4 at 2.27 Å) [NaF₆ octahedron, angles 85 to 95°]", "Na2": "8 F at 2.27 to 2.91 Å [1 more F at 3.32 Å]", "Ga": "6 F (2 at 1.89 and 4 at 1.90 Å) [GaF₆ octahedron]", "F1": "1 Ga at 1.89 Å and 4 Na (2 at 2.21 to 2.30 and 2 at 2.60 to 2.72 Å)", "F2": "1 Ga at 1.90 Å and 4 Na (3 at 2.27 to 2.50 and 1 at 2.91 Å)", "F3": "1 Ga at 1.90 Å and 3 Na (2 at 2.27 and 1 at 2.32 Å)"}, "shortest_distances_of_other_pairs_Å": {"Na–Na": 3.14, "Na–Ga": 3.2}, "lowest_mixture_of_other_formulas": [{"formula": "Na5Ga3F14", "space_group": "P2_1/c", "share_of_atoms": 0.733, "formation_energy_eV_per_atom": -2.998, "structure_is_from": "the Materials Project"}, {"formula": "NaF", "space_group": "Fm-3m", "share_of_atoms": 0.267, "formation_energy_eV_per_atom": -2.951, "structure_is_from": "the Materials Project"}], "energy_above_that_mixture_meV_per_atom": -39}, "notes_on_the_results": {"notes": ["Through its 6 F, Na1 shares faces with 2 Na, edges with 4 Na, and corners with 2 Na (Na–F–Na 111°) and 6 Ga. Through its 8 F, Na2 shares faces with 1 Na and 1 Ga, edges with 6 Na and 2 Ga, and corners with 7 Na and 1 Ga. Through its 6 F, Ga shares faces with 2 Na, edges with 4 Na, and corners with 8 Na.", "Learned potentials relaxed some other structures of this formula and put them higher, and DFT didn't calculate them. The nearest is in space group Fm-3m, and is estimated to lie about 90 meV per atom higher.", "The relaxed crystal is itself among the listed phases, one built by analogy with a form of Na₃AlF₆.", "No moments survive from a start with parallel spins.", "The band gap is indirect, from the zone-boundary point k = (0.5, 0, 0) to Γ. The least direct gap lies at Γ. Here k is in the reciprocal axes of the conventional cell."]}, "run_times": {"relaxation_and_ground_state": ["r²SCAN single point (20 atoms, 36 k-points, spin-polarised): 12 s on 4 vCPUs (AMD EPYC).", "r²SCAN single point (20 atoms, 160 k-points): 9 s on 16 vCPUs (AMD EPYC).", "r²SCAN relaxation (20 atoms, 36 k-points, 5 steps): 6 s on 16 vCPUs (AMD EPYC).", "r²SCAN single point with band energies (20 atoms, 36 k-points, bands at 98 k-points): 9 s on 16 vCPUs (AMD EPYC).", "r²SCAN single point with band energies (20 atoms, 36 k-points, bands at 27 k-points): 12 s on 4 vCPUs (AMD EPYC).", "Together these used 8.0 vCPU-minutes."]}}